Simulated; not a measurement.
{"material": "Mg₂Y on GaN(10-10)", "family": "contacts to nitride semiconductors", "design": {"semiconductor": "GaN", "face": "(10-10)", "contact": "Mg2Y"}, "name": "Mg₂Y on GaN(10-10)", "semiconductor": "GaN", "semiconductor_face": "(10-10)", "contact": "Mg2Y", "contact_structure": "relaxed from COD 1538856", "contact_space_group": "P6_3/mmc", "spin": "none, so any magnetic order is left out", "terminating_element": null, "segregated_element": null, "method": "Periodic cells of alternating semiconductor and contact, each with two interfaces and its own orientation of the contact, which takes the strain. The learned potential PET-MAD chose each cell's endings and arrangement. Our DFT code then relaxed all but the semiconductor's middle in r²SCAN (PAW, 480 eV). A barrier joins r²SCAN's Fermi level to the bulk's HSE06 band edges through the electrostatic potential in that middle, with spin–orbit coupling in the valence edge. It and the interface energy are means of the cell's two interfaces. The interface energy is against the bulk semiconductor and the strained contact, whose strain energy is the learned potential's, at the chemical potentials given, which are in the middle of any range that is left free, and against the pure element for any added atoms. That with no reservoir has each cell at the potentials that favour it least, of those that the two crystals allow. A relaxation has settled once its forces are under 0.12 eV/Å and the next step promises under 0.03 eV, or once they are under 0.35 eV/Å and two steps have gained under 0.03 eV.", "check_against_measurements": {"summary": "This method failed its comparison with measurements on such contacts. Against published electron barriers of 13 contacts on GaN and AlN, it was 1.16 eV off (root mean square), though studies of n-type and p-type layers differ by more than that among themselves. Within one study, the difference between two contacts was 1.00 eV off, which is worse than the 0.42 eV of predicting none. AlGaN₂, BN, most compounds and interface energies are unchecked. That comparison came before the search was made to favour stoichiometric faces, and a rerun of most of its cases was still worse than predicting none. The calculated gaps of GaN and AlN are 3.15 and 5.61 eV, against a measured 3.43 (Liu et al., MRS Proceedings) and 6.02 (Physical Review B 82, 075208, 2010). So these values are this method's, and aren't known to be a real contact's.", "properties": {}}, "notes": ["every interface is clean and at 0 K; the search lets the outer 3 to 4 Å of each crystal mix, which for a reactive metal can take up most or all of the contact, as that may be only 11 Å thick", "the search is short and can miss the lowest arrangement, and the barriers have no image lowering or band bending", "the k-mesh is shifted to leave out the zone's centre, so states at a band's very edge aren't sampled; a negative barrier means that the Fermi level lies in the band, and its size is rough", "VASP supplied the band edges' small steps from the k-mesh to the true extrema, and the spin–orbit shift", "in choosing the cells, any more or less N than a stoichiometric face has was priced at whichever end of the semiconductor's range of chemical potentials favours it least"], "caution": "Some of these results are doubtful; see the notes after them.", "electron_barrier_eV": 1.17, "hole_barrier_eV": 1.98, "hse06_band_gap_eV": 3.15, "interface_energy_J_per_m2": -1.34, "interface_energy_with_no_reservoir_J_per_m2": -1.05, "values_are": "means over the cells", "cells_without_a_result": 0, "barrier_standard_error_eV": 0.31, "barrier_standard_error_is": "from the difference between a cell's two interfaces", "chemical_potentials_against_the_elements_eV": {"Ga": -0.65, "N": -0.65, "Mg": -0.09, "Y": -0.18}, "cells": [{"contact_face": "(0001)", "contact_strains_percent": [5.3, -0.9], "area_angstrom2": 33.1, "formula": "Ga33Mg12N34Y9", "electron_barrier_eV": 1.17, "hole_barrier_eV": 1.98, "interface_energy_J_per_m2": -1.34, "rough_electron_barriers_at_the_semiconductors_upper_and_lower_faces_from_the_field_in_its_middle_eV": [1.48, 0.86], "k_mesh": [6, 6, 1], "largest_force_eV_per_angstrom": 0.09, "relaxation_settled": true, "thickest_mixed_layer_angstrom": 2.7, "contact_atoms": 21, "contact_atoms_over_3.6_angstrom_from_the_semiconductors": 11, "structure_from_the_learned_potential": {"lattice_angstrom": [[3.188, 5.194, 0.0], [-3.188, 5.194, 0.0], [-1.562, -1.839, 40.147]], "species": ["Mg", "Mg", "Mg", "Ga", "Ga", "Y", "Y", "N", "N", "Y", "N", "N", "Ga", "Ga", "N", "Ga", "N", "Ga", "Ga", "N", "Ga", "N", "N", "N", "Ga", "Ga", "Ga", "N", "Ga", "N", "Ga", "N", "Ga", "N", "Ga", "N", "Ga", "N", "Ga", "N", "Ga", "N", "Ga", "N", "Ga", "N", "Ga", "N", "Ga", "N", "Ga", "N", "Ga", "N", "Ga", "N", "Ga", "N", "Ga", "Ga", "N", "N", "Ga", "Ga", "N", "N", "N", "N", "Ga", "Ga", "Ga", "N", "N", "Y", "Mg", "Y", "Mg", "Mg", "Mg", "Y", "Mg", "Y", "Mg", "Mg", "Mg", "Y", "Mg", "Y"], "cartesian_positions_angstrom": [[-0.013, 8.076, -16.369], [1.666, 5.488, -16.196], [-1.704, 5.494, -16.176], [-1.249, 2.907, -14.64], [1.224, 2.908, -14.64], [0.001, 5.604, -13.328], [0.002, 9.06, -12.2], [1.714, 5.554, -11.99], [-1.71, 5.553, -11.989], [0.003, 2.046, -11.915], [1.585, 3.172, -10.217], [-1.589, 3.173, -10.216], [1.54, 5.142, -10.095], [-1.541, 5.142, -10.093], [-0.001, 0.635, -9.226], [-0.001, 7.756, -9.238], [-0.001, 5.803, -9.176], [-0.002, 2.609, -9.121], [-0.0, 10.374, -7.363], [-0.0, 8.414, -7.391], [0.0, 5.197, -7.322], [-0.0, 3.242, -7.329], [-1.602, 5.83, -6.44], [1.601, 5.83, -6.439], [1.583, 7.785, -6.43], [-1.583, 7.785, -6.43], [1.597, 5.194, -4.59], [1.596, 3.238, -4.605], [-1.596, 5.194, -4.59], [-1.597, 3.238, -4.605], [0.0, 2.599, -3.682], [0.0, 0.642, -3.682], [0.0, 7.792, -3.682], [0.0, 5.836, -3.682], [0.0, 0.002, -1.841], [0.0, 8.433, -1.841], [0.0, 5.196, -1.841], [0.0, 3.239, -1.841], [1.594, 2.599, -0.92], [-1.594, 5.836, -0.92], [-1.594, 2.599, -0.92], [1.594, 5.836, -0.92], [-1.594, 5.196, 0.92], [-1.594, 3.239, 0.92], [1.594, 5.196, 0.92], [1.594, 3.239, 0.92], [0.0, 7.792, 1.841], [0.0, 5.836, 1.841], [0.0, 2.599, 1.841], [0.0, 0.642, 1.841], [0.0, 5.196, 3.682], [0.0, 3.239, 3.682], [0.0, 0.002, 3.682], [0.0, 8.433, 3.682], [-1.594, 2.599, 4.59], [1.594, 5.836, 4.608], [1.595, 2.6, 4.588], [-1.595, 5.837, 4.608], [-1.594, 5.194, 6.444], [1.595, 5.204, 6.447], [1.594, 3.248, 6.423], [-1.594, 3.238, 6.424], [-0.009, 7.802, 7.336], [0.011, 2.608, 7.337], [0.0, 0.651, 7.38], [-0.0, 5.844, 7.38], [0.013, 8.455, 9.153], [-0.015, 3.261, 9.155], [-3.152, 5.212, 9.215], [-0.034, 5.212, 9.215], [1.592, 7.794, 10.02], [1.595, 5.771, 10.213], [-1.594, 5.761, 10.228], [1.595, 2.747, 10.618], [-1.585, 4.574, 11.904], [1.606, 6.181, 12.409], [-0.039, 8.841, 14.256], [0.062, 3.651, 14.26], [-1.583, 6.297, 14.338], [1.608, 6.26, 16.101], [-1.578, 4.502, 16.727], [1.609, 2.778, 17.321], [-1.577, 2.707, 19.135], [0.064, 5.386, 19.161], [-0.031, 0.195, 19.161], [1.611, 2.796, 20.922], [-1.58, 4.432, 21.525], [1.608, 6.275, 22.508]]}, "structure_relaxed_in_r2scan": {"lattice_angstrom": [[3.188, 5.194, 0.0], [-3.188, 5.194, 0.0], [-1.576, -1.888, 40.153]], "species": ["Mg", "Mg", "Mg", "Ga", "Ga", "Y", "Y", "N", "N", "Y", "N", "N", "Ga", "Ga", "N", "Ga", "N", "Ga", "Ga", "N", "Ga", "N", "N", "N", "Ga", "Ga", "Ga", "N", "Ga", "N", "Ga", "N", "Ga", "N", "Ga", "N", "Ga", "N", "Ga", "N", "Ga", "N", "Ga", "N", "Ga", "N", "Ga", "N", "Ga", "N", "Ga", "N", "Ga", "N", "Ga", "N", "Ga", "N", "Ga", "Ga", "N", "N", "Ga", "Ga", "N", "N", "N", "N", "Ga", "Ga", "Ga", "N", "N", "Y", "Mg", "Y", "Mg", "Mg", "Mg", "Y", "Mg", "Y", "Mg", "Mg", "Mg", "Y", "Mg", "Y"], "cartesian_positions_angstrom": [[-0.004, 8.112, -16.415], [1.677, 5.516, -16.206], [-1.686, 5.515, -16.206], [-1.261, 2.944, -14.645], [1.253, 2.946, -14.645], [-0.002, 5.592, -13.336], [-0.003, 9.072, -12.237], [1.701, 5.562, -11.978], [-1.706, 5.562, -11.979], [-0.003, 2.043, -11.948], [1.587, 3.179, -10.193], [-1.588, 3.179, -10.193], [1.541, 5.147, -10.099], [-1.543, 5.147, -10.1], [-0.001, 0.639, -9.214], [-0.001, 7.76, -9.24], [-0.001, 5.809, -9.168], [-0.0, 2.614, -9.13], [-0.0, 10.379, -7.37], [-0.0, 8.421, -7.378], [-0.001, 5.198, -7.329], [-0.0, 3.244, -7.322], [-1.601, 5.834, -6.436], [1.6, 5.834, -6.436], [1.582, 7.788, -6.434], [-1.583, 7.788, -6.434], [1.597, 5.195, -4.595], [1.596, 3.239, -4.599], [-1.597, 5.194, -4.595], [-1.596, 3.239, -4.6], [0.0, 2.599, -3.682], [0.0, 0.642, -3.682], [0.0, 7.792, -3.682], [0.0, 5.836, -3.682], [0.0, 0.002, -1.841], [0.0, 8.433, -1.841], [0.0, 5.196, -1.841], [0.0, 3.239, -1.841], [1.594, 2.599, -0.92], [-1.594, 5.836, -0.92], [-1.594, 2.599, -0.92], [1.594, 5.836, -0.92], [-1.594, 5.196, 0.92], [-1.594, 3.239, 0.92], [1.594, 5.196, 0.92], [1.594, 3.239, 0.92], [0.0, 7.792, 1.841], [0.0, 5.836, 1.841], [0.0, 2.599, 1.841], [0.0, 0.642, 1.841], [0.0, 5.196, 3.682], [0.0, 3.239, 3.682], [0.0, 0.002, 3.682], [0.0, 8.433, 3.682], [-1.594, 2.597, 4.596], [1.594, 5.835, 4.599], [1.594, 2.598, 4.597], [-1.594, 5.836, 4.6], [-1.594, 5.191, 6.448], [1.595, 5.198, 6.449], [1.595, 3.245, 6.422], [-1.594, 3.238, 6.418], [-0.005, 7.797, 7.344], [0.006, 2.603, 7.344], [-0.001, 0.648, 7.368], [0.002, 5.842, 7.368], [0.022, 8.445, 9.146], [-0.02, 3.252, 9.146], [-3.153, 5.207, 9.216], [-0.033, 5.208, 9.216], [1.595, 7.8, 10.055], [1.595, 5.74, 10.23], [-1.593, 5.769, 10.215], [1.596, 2.752, 10.606], [-1.589, 4.584, 11.902], [1.6, 6.197, 12.432], [-0.058, 8.868, 14.274], [0.075, 3.674, 14.272], [-1.586, 6.319, 14.31], [1.604, 6.292, 16.105], [-1.583, 4.532, 16.726], [1.605, 2.784, 17.322], [-1.582, 2.709, 19.128], [0.071, 5.371, 19.172], [-0.047, 0.178, 19.173], [1.607, 2.769, 20.906], [-1.581, 4.412, 21.508], [1.608, 6.245, 22.493]]}}], "notes_on_the_results": {"notes": ["in its cell the two crystals have mixed, so the interface isn't abrupt: the barrier there is that of the mixed layer found, and not of the contact's own crystal and face, and the interface energy includes the heat of that reaction, as far as this thin cell and short search let it go", "the search could add or remove atoms at the chemical potentials given, as if from a reservoir, and the interface energy includes what that gained; had the two crystals been their only source, with pure elements left over, the same cells would give −1.05 J/m², or less if those elements reacted in turn"]}, "run_times": ["structure search with the learned potential PET-MAD (88 atoms): 356 s on 16 vCPUs (AMD EPYC).", "r²SCAN relaxation in our DFT code (88 atoms): 298 s on 16 vCPUs (AMD EPYC).", "r²SCAN single point in our DFT code (88 atoms): 876 s on 16 vCPUs (Intel Xeon)."]}